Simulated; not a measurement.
{"formula": "Y5AuSe4", "space_group": "I4/m", "property": "plasma frequency and Fermi velocity", "method": {"name": "r²SCAN", "program": "The DFT code and BoltzTraP2 26.3.1", "known_error": "In our tests on 28 metals, its plasma frequencies missed the measured ones by 13% in the median and were mostly too high, most of all in the magnets Fe and FeSn, at 1.7 and 2.6 times the measured."}, "notes": ["BoltzTraP2 interpolated the bands from 914 irreducible k-points. The sums over the Fermi surface are at 300 K, without spin–orbit coupling. The plasma frequency is Drude's, unscreened. All electrons are taken to have one mean free path λ, which isn't calculated. Correlations that make electrons heavier are left out."], "values": {"plasma_frequency_eV": 1.92, "rms_fermi_velocity_1e5_m_per_s": 3.54, "resistivity_times_mean_free_path_1e-16_ohm_m2": 50.7, "lowest_plasma_frequency_eV": 1.47, "highest_plasma_frequency_eV": 2.11, "resistivity_times_mean_free_path_along_best_axis_1e-16_ohm_m2": 43.1, "resistivity_times_mean_free_path_along_worst_axis_1e-16_ohm_m2": 78.4}, "structure": {"cell": {"a": 9.175, "c": 5.828}, "sites": [["Y", "2a", 0, 0, 0], ["Y", "8h", 0.2061, 0.4006, 0], ["Au", "2b", 0, 0, 0.5], ["Se", "8h", 0.096, 0.6958, 0]], "relaxed_in": "r²SCAN", "starting_structure": "a calculated one from the Alexandria database"}, "ground_state": {"method": "r²SCAN", "program": "dft", "energy_above_hull_meV_per_atom": 4, "magnetic_order": "none"}, "notes_on_the_results": {"notes": ["The plasma frequency is 2.11 eV in the ab plane and 1.47 along c, with a root mean square of 1.92. On their own k-mesh, these sums have 0.28 states per eV and atom at the Fermi level.", "The resistivity times λ is 43.1 × 10⁻¹⁶ Ω m² in the ab plane and 78.4 along c, with a harmonic mean of 50.7."]}, "run_times": {"this_property": ["r²SCAN single point with band energies (10 atoms, 180 k-points, bands at 50 k-points): 22 s on 4 vCPUs (AMD EPYC).", "r²SCAN single point with band energies, 6 runs (10 atoms, 180 k-points): from 9 s (bands at 125 k-points) to 43 s (bands at 914 k-points) on 16 vCPUs (AMD EPYC), summing to 2.3 min.", "BoltzTraP2, band interpolation and Boltzmann transport, 4 runs (10 atoms): from 3 s (5 bands, 50 irreducible k-points) to 6 s (5 bands, 914 irreducible k-points) on 4 vCPUs (AMD EPYC), summing to 15 s.", "Together these used 39 vCPU-minutes."]}}